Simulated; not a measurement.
{"formula": "C18H24K2O8S2", "space_group": "P-1", "property": "spin–orbit splittings at the band edges", "method": {"name": "r²SCAN with spin–orbit coupling", "program": "dft", "known_error": "In our tests on 11 semiconductors with no atom heavier than tellurium, r²SCAN's split-off energies were typically 5% under the measured ones (in Carrier and Wei, arXiv:cond-mat/0403409), while its gaps are usually too narrow, and its spin splittings have had only one test against measurement (Sakano et al., arXiv:1205.3005)."}, "notes": ["The bands, and so the gap, were made self-consistent with spin–orbit coupling, with no atom moved.", "The crystal has an inversion, which with time reversal keeps every level twofold, so no band's spins are split.", "Coordinates of k are in the reciprocal axes of the conventional cell.", "The remaining notes are on the crystal's structure and ground state.", "The gap in r²SCAN+rVV10 is typically 20 to 30% too narrow, by our tests."], "caution": "The crystal's structure or ground state is in some doubt; see the notes after the results.", "values": {"r²SCAN_gap_without_the_coupling_eV": 4.32, "r²SCAN_gap_with_the_coupling_eV": 4.32, "valence_top_at": "Γ", "conduction_bottom_at": "zone-boundary point k = (0.5, 0, 0)", "valence_spin_splitting_meV": 0, "valence_spin_splitting_coefficient_α_eV_Å": 0, "conduction_spin_splitting_meV": 0, "conduction_spin_splitting_coefficient_α_eV_Å": 0}, "structure": {"cell": {"a": 5.553, "b": 6.582, "c": 14.994, "alpha": 82.24, "beta": 81.72, "gamma": 74.7}, "sites": [["K", "2i", 0.1575, 0.2075, 0.4915], ["H", "2i", 0.0628, 0.4457, 0.2459], ["H", "2i", 0.024, 0.6665, 0.0884], ["H", "2i", 0.0977, 0.9478, 0.3143], ["H", "2i", 0.2461, 0.2698, 0.1057], ["H", "2i", 0.2601, 0.0286, 0.0063], ["H", "2i", 0.2457, 0.6562, 0.9926], ["H", "2i", 0.2794, 0.7699, 0.3672], ["H", "2i", 0.2982, 0.0999, 0.8424], ["H", "2i", 0.3466, 0.7321, 0.1802], ["H", "2i", 0.4509, 0.4892, 0.1333], ["H", "2i", 0.4834, 0.9243, 0.7059], ["H", "2i", 0.4355, 0.2935, 0.9186], ["C", "2i", 0.0133, 0.9254, 0.8792], ["C", "2i", 0.0183, 0.6701, 0.7755], ["C", "2i", 0.0848, 0.2289, 0.1468], ["C", "2i", 0.0958, 0.9688, 0.0356], ["C", "2i", 0.1844, 0.7277, 0.0564], ["C", "2i", 0.2193, 0.9786, 0.8248], ["C", "2i", 0.2242, 0.7244, 0.7234], ["C", "2i", 0.3253, 0.8793, 0.7476], ["C", "2i", 0.397, 0.6604, 0.1163], ["O", "2i", 0.191, 0.9201, 0.3659], ["O", "2i", 0.2045, 0.4685, 0.6087], ["O", "2i", 0.337, 0.7913, 0.5511], ["O", "2i", 0.3813, 0.4943, 0.3674], ["S", "2i", 0.3554, 0.611, 0.6211]], "relaxed_in": "r²SCAN+rVV10", "starting_structure": "a measured one from the Crystallography Open Database"}, "ground_state": {"method": "r²SCAN+rVV10", "program": "dft", "energy_above_hull_meV_per_atom": 119, "magnetic_order": "none"}, "notes_on_the_results": {"notes": ["Without the coupling, neither edge is a threefold level that lies clear of the other bands, so no split-off energy is given.", "The remaining notes are on the crystal's structure and ground state.", "Its volume ends 8% smaller than in the measured structure from which it began."]}, "run_times": {"this_property": ["r²SCAN single point, 2 runs (54 atoms): 9 s (24 k-points) and 24 s (84 k-points) on 16 vCPUs (AMD EPYC).", "r²SCAN single point with band energies, 2 runs (54 atoms, 24 k-points): 15 s (bands at 51 k-points) and 31 s (bands at 83 k-points) on 16 vCPUs (AMD EPYC).", "r²SCAN+SOC single point with band energies (54 atoms, 24 k-points, with a search for the band edges over many further k-points): 2.5 min on 16 vCPUs (AMD EPYC).", "Together these used 60 vCPU-minutes."]}}